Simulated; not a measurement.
{"formula": "Y2NiB4O10", "space_group": "P2_1/c", "property": "lattice thermal conductivity", "of": {"temperature_K": 600}, "method": {"name": "the phonons' Boltzmann equation with three-phonon, four-phonon and isotope scattering but none by spins, and wave-like tunnelling between branches, on forces from r²SCAN+U", "program": "The DFT code, phono3py 4.13 and FourPhonon 1.3, with our own scripts for the force constants", "known_error": "In our test of r²SCAN near 300 K on 44 crystals that are bonded in three dimensions, it lay typically 13% above single crystals' measured values and 50% above polycrystals', and one in ten was off by a factor of 2. None of those was a metal or a magnet, or held hydrogen."}, "notes": ["The crystal is taken as perfectly ordered, and any mixing of its elements on one kind of site, as in a solid solution, would usually lower the conductivity, and greatly if their masses differ widely.", "The conductivity is a mean over directions, for the perfect lattice as it is at 0 K, whether or not that survives to this temperature.", "The force constants were fitted to the forces in 70 randomly displaced supercells, with Born charges found by perturbation theory with PBEsol+U, on the crystal as relaxed in that, with a U of 6.2 eV on Ni.", "The forces are those of the ferromagnetic state that was calculated, at 0 K. Heat that the spins carry is left out, and so is their scattering of phonons. That scattering would lower the lattice's part, above all where the spins are disordered. In our test at 300 K, MnF₂, MnO and MnTe, and NiO and Fe₂O₃ with a U, came out at 0.7 to 1.4 times their measured conductivities, but Cr₂O₃ at 3.4 times.", "The strongest bonds set the cubic forces' share, which says little of a loosely held atom.", "The carriers' medians are weighted by the heat that each mode carries, and that of the free path needn't be the product of the other two. These medians follow whichever modes still carry the heat, so more scattering can raise them.", "Branches are counted from the lowest at each wavevector.", "The phonons' mesh has 135 wavevectors, and a listed mode's share of the heat is that of all its equivalent wavevectors together. The modes nearest Γ also stand for the longer waves that the mesh misses, so their shares, and those of the lowest frequencies, depend on the mesh.", "Tunnelling between branches is in the conductivity, and is left out of the shares of the heat and of the medians.", "The heat capacity and the diffusivity too are the vibrations' alone.", "Wavevectors q are in the reciprocal axes of the conventional cell.", "The remaining notes are on the crystal's structure and ground state.", "In our tests on oxides of divalent Mn or Ni, the gap in r²SCAN with a U was mostly too narrow, by up to 1.8 eV.", "r²SCAN+U can choose the wrong magnetic order, or give one to a crystal that really has none."], "caution": "The crystal's structure or ground state is in some doubt; see the notes after the results.", "structure": {"cell": {"a": 4.516, "b": 7.241, "c": 9.372, "beta": 91.37}, "sites": [["Y", "4e", 0.0041, 0.1011, 0.6653], ["Ni", "2a", 0, 0, 0], ["B", "4e", 0.4639, 0.0966, 0.1601], ["B", "4e", 0.4716, 0.7363, 0.0856], ["O", "4e", 0.2236, 0.5964, 0.3344], ["O", "4e", 0.2509, 0.6095, 0.0401], ["O", "4e", 0.3222, 0.5913, 0.6423], ["O", "4e", 0.3285, 0.1714, 0.2939], ["O", "4e", 0.3326, 0.2061, 0.0362]], "relaxed_in": "r²SCAN+U (U = 2.4 eV on Ni)", "starting_structure": "a guess, made by putting other elements into another crystal's structure, and relaxing or resizing it with learned potentials"}, "values": {"conductivity_W_per_m_K": 6.2, "conductivity_by_axis_W_per_m_K": {"a": 6.0, "b": 5.8, "c": 6.8}, "isotopically_pure_conductivity_W_per_m_K": 6.3, "conductivity_in_100_nm_grains_W_per_m_K": 4.7, "conductivity_by_axis_within_one_100_nm_grain_W_per_m_K": {"a": 4.2, "b": 4.2, "c": 5.6}, "frequency_below_which_heat_is_carried_in_100_nm_grains_cm-1": {"50%": 106, "90%": 579}, "percent_of_heat_by_the_lowest_three_branches_in_100_nm_grains": 59, "lattice_thermal_diffusivity_mm2_per_s": 1.6, "isochoric_heat_capacity_MJ_per_m3_K": 3.88, "heat_carriers": {"median_free_path_nm": 26, "median_speed_km_per_s": 4.5, "median_lifetime_ps": 6.0, "percent_of_heat_capacity_that_carries_half_the_heat": 0.5}, "frequency_below_which_heat_is_carried_cm-1": {"50%": 85, "90%": 444}, "percent_of_heat_by_frequency_cm-1": {"0 to 100": 56, "100 to 200": 26, "200 to 300": 5, "300 to 400": 2, "400 to 500": 2, "500 to 600": 2, "600 to 700": 1, "700 to 800": 1, "over 800": 5}, "percent_of_heat_by_branch": {"1": 25, "2": 28, "3": 16, "4": 3, "5": 4, "6": 1, "7 to 102": 23}, "modes_that_carry_the_most_heat": [{"branch": 3, "at": "q = (1/9, 0, 0)", "equivalent_wavevectors": 2, "frequency_cm-1": 71, "speed_km_per_s": 8.4, "lifetime_ps": 15, "percent_of_heat": 5.9}, {"branch": 1, "at": "q = (1/9, 1/5, 0)", "equivalent_wavevectors": 4, "frequency_cm-1": 60, "speed_km_per_s": 4.5, "lifetime_ps": 25, "percent_of_heat": 5.8}, {"branch": 3, "at": "q = (0, 1/5, 0)", "equivalent_wavevectors": 2, "frequency_cm-1": 76, "speed_km_per_s": 7.7, "lifetime_ps": 12, "percent_of_heat": 4.6}, {"branch": 2, "at": "q = (0, 1/5, 0)", "equivalent_wavevectors": 2, "frequency_cm-1": 48, "speed_km_per_s": 5.0, "lifetime_ps": 24, "percent_of_heat": 3.9}, {"branch": 1, "at": "q = (0, 0, 1/3)", "equivalent_wavevectors": 2, "frequency_cm-1": 61, "speed_km_per_s": 4.8, "lifetime_ps": 16, "percent_of_heat": 3.5}, {"branch": 2, "at": "q = (1/9, 1/5, 0)", "equivalent_wavevectors": 4, "frequency_cm-1": 64, "speed_km_per_s": 4.8, "lifetime_ps": 12, "percent_of_heat": 3.0}, {"branch": 2, "at": "q = (1/9, 0, 0)", "equivalent_wavevectors": 2, "frequency_cm-1": 43, "speed_km_per_s": 5.1, "lifetime_ps": 20, "percent_of_heat": 2.9}, {"branch": 2, "at": "q = (0, 0, 1/3)", "equivalent_wavevectors": 2, "frequency_cm-1": 62, "speed_km_per_s": 5.1, "lifetime_ps": 9.3, "percent_of_heat": 2.3}], "heat_capacity_weighted_anharmonic_linewidth_percent_of_frequency": 2.1, "cubic_forces_at_classical_thermal_displacements_percent_of_harmonic": 15, "four_phonon_percent_of_heat_carrying_phonons_scattering": 5, "tunnelling_percent_of_conductivity": 16}, "ground_state": {"method": "r²SCAN+U", "program": "dft", "energy_above_hull_meV_per_atom": 0, "magnetic_order": "ferromagnetic", "kind_of_order_is_decided_in_this_method": false}, "notes_on_the_results": {"notes": ["The conductivity would be 5% higher without four-phonon scattering, and unchanged in the relaxation-time approximation.", "Our own correction for the longest sound waves, which phono3py's mesh samples poorly, gives 16% of the conductivity.", "The grains' walls are taken to scatter every phonon. The conductivity in grains includes 0.96 W/(m K) of tunnelling, which was calculated again with the walls' scattering added to the modes' widths. The values by axis within one grain include tunnelling.", "Tunnelling isn't calculated again for the mean values without four-phonon scattering and with one isotope of each element, but is held at 0.96 W/(m K).", "By the fitted force constants, the lowest optical mode at Γ is 137 cm⁻¹, with 88% of its kinetic energy on Y; and the lowest mode of the waves that double the cell, at q = (0, 0, 1/2), is 87 cm⁻¹, moving the atoms mostly along b, with 49% of its kinetic energy on Y, 28% on O and 16% on Ni. A mode can be low because its atoms are heavy, so these shares needn't show which atom is held most loosely.", "A separate calculation of its harmonic spectrum, by frozen waves, found no imaginary mode at its own wavevectors.", "The remaining notes are on the crystal's structure and ground state.", "The magnetic order is undecided, since the lowest states are too close to rank with confidence.", "The gap depends on the order: in r²SCAN+U and on the same k-points, another state, with opposed spins and no net moment, has a gap that is 0.09 eV wider."]}, "run_times": {"this_property": ["Drawing of randomly displaced supercells: 4 s on 4 vCPUs (Intel Xeon).", "r²SCAN+U single point, 74 runs (spin-polarised): from 12 s (102 atoms, 3 k-points) to 88 s (170 atoms, 6 k-points) on 16 vCPUs (Intel Xeon), summing to 54 min.", "PBEsol+U single point (34 atoms, 36 k-points, spin-polarised): 26 s on 4 vCPUs (Intel Xeon).", "PBEsol+U single point (34 atoms, 120 k-points, spin-polarised): 21 s on 16 vCPUs (Intel Xeon).", "PBEsol+U relaxation (34 atoms, 36 k-points, spin-polarised, 6 steps): 19 s on 16 vCPUs (Intel Xeon).", "PBEsol+U single point with band energies, 3 runs (34 atoms, 120 k-points, spin-polarised): from 26 s (bands at 10 k-points) to 50 s (bands at 90 k-points) on 16 vCPUs (Intel Xeon), summing to 1.8 min.", "PBEsol+U DFPT permittivity and Born charges with their ground state (34 atoms, 36 k-points, further k-points of its own for the field's response, spin-polarised): 80 s on 16 vCPUs (Intel Xeon).", "phono3py and FourPhonon, phonon Boltzmann transport with three-phonon scattering and randomly sampled four-phonon processes, after a fit of force constants to given forces (34 atoms, 135 three-phonon q-points): 11 min on 16 vCPUs (AMD EPYC).", "Together these used 18 vCPU-hours."]}}